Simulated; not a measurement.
{"formula": "FrPbSb", "space_group": "C2/m", "property": "optical response and colour of a metal", "method": {"name": "r²SCAN+rVV10", "program": "dft", "known_error": "In our tests on 21 metals, its reflectance near 633 nm missed the measured one by 4 percentage points in the median, but by 19 to 28 in copper, TiN and AuAl₂, and in an earlier test by 38 in VN."}, "notes": ["The spectrum is that of independent particles, without local fields or spin–orbit coupling. The free electrons' damping isn't calculated, but taken as 0.1 eV. The transitions between bands are smeared by 0.1 eV, and their lifetimes, which would smooth peaks and dips, are left out.", "A reflectance is a flat surface's at normal incidence, and the colour is that of its mirror reflection in daylight. They and ε are means over polarisations. The film is free-standing and has that mean ε, and the sunlight is AM1.5G. The sphere is far smaller than the wavelength, and a value for a range is a mean over photon energy.", "The remaining notes are on the crystal's structure and ground state.", "Nearly all the compounds of Fr from which the hull is built are copies of like elements' compounds, so a missing competing phase is likelier than usual."], "caution": "Some of these results are doubtful; see the notes after them.", "structure": {"cell": {"a": 14.419, "b": 4.591, "c": 9.062, "beta": 120.89}, "sites": [["Fr", "4i", 0.0575, 0, 0.3256], ["Pb", "4i", 0.3343, 0, 0.9385], ["Sb", "4i", 0.3133, 0, 0.2606]], "relaxed_in": "r²SCAN+rVV10", "starting_structure": "a guess, made by putting other elements into another crystal's structure, with its cell estimated from like compounds, by learned potentials and a fit to DFT's volumes"}, "values": {"unscreened_plasma_energy_of_free_electrons_eV": null, "polarisation_of_plasmon_and_onset": "none, as they are those of the mean ε", "lowest_plasmon_eV": null, "interband_onset_eV": 0.66, "reflectance_percent": {"450 nm": 39, "550 nm": 37, "633 nm": 35, "650 nm": 35}, "permittivity_at_633_nm": {"ε1": 13, "ε2": 6.6}, "interband_ε2": {"0.5 eV": 0.12, "0.75 eV": 2.1, "1 eV": 5.2, "1.25 eV": 4.4, "1.5 eV": 4.2, "2 eV": 7.0, "3 eV": 13, "5 eV": 4.7}, "colour_CIELAB": {"L*": 67, "a*": 0, "b*": -3, "C*": 3}, "sunlight_absorbed_by_an_opaque_piece_percent": 65, "daylight_through_a_10_nm_film_percent": 38, "width_of_hyperbolic_range_eV": 0.0, "absorption_of_a_small_sphere_in_water_um2_per_um3": {"400 to 700 nm": 8.0, "700 to 1350 nm": 2.9}, "mean_interband_ε2_from_800_to_2500_nm": 3.5}, "ground_state": {"method": "r²SCAN+rVV10", "program": "dft", "energy_above_hull_meV_per_atom": 0, "magnetic_order": "none"}, "notes_on_the_results": {"notes": ["In this method it is a semimetal, whose few free carriers depend on how the Fermi level is smeared. Their plasma energy comes out about 1.1 eV (1.3 at 6° from a, 1.2 along b and 0.6 nearly perpendicular to the ab plane), which is too rough to count as a value, and the plasmon gets none either.", "Up to 8 eV, the mean ε₂ of the transitions between bands has a local peak of 17 at 3.5 eV. It first reaches 1 at 0.66 eV.", "At 633 nm, by axis, ε is 8.6 + 6.0i at 10° from a, 14 + 5.3i nearly perpendicular to the ab plane and 18 + 8.6i along b. Depending on the polarisation, the reflectance runs from 30 to 41%, a contrast of 11 points.", "The absorption of a small sphere of it in water has no strong, clear peak between 0.5 and 5 eV, but rises to 118 μm² per μm³ by 5 eV. The sphere's plasmon needs ε₁ near −3.5 and a small ε₂.", "From 3.19 eV to 4.46 eV, ε₁ is negative for one polarisation and positive for another, and that is the widest of several such stretches. But to count as hyperbolic it has to be larger in size than ε₂ in both, and no such range is 0.05 eV wide. Within that stretch it comes nearest at 3.72 eV, where ε is −4.3 + 12i along b and 5.5 + 12i at 17° from a."]}, "run_times": {"this_property": ["r²SCAN+rVV10 single point with independent-particle optics (6 atoms, 240 k-points, 68 empty bands, k·p interpolation between the k-points): 92 min on 4 vCPUs (Intel Xeon)."]}}